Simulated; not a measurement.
{"formula": "Na2Ni3F8", "space_group": "C2/m", "property": "effective masses", "method": {"name": "r²SCAN+U without spin–orbit coupling or phonons, as the bare bands' conductivity masses, averaged over each edge's carriers at 300 K", "program": "The DFT code and BoltzTraP2 26.3.1"}, "notes": ["A carrier's mass is the harmonic mean over directions.", "The distance to the next band is the least at one k-point, among the states within 0.1 eV of the edge.", "A density-of-states mass is that of one band with both spins which would hold as many carriers.", "The moments are held in their order, which a real crystal may have lost at 300 K. Another order, even of nearly the same energy, can halve or double a heavy mass.", "Values are capped at 50 mₑ. A heavier mass is only rough, and the interpolation's noise can make it far too light.", "These masses can depend strongly on the U, and with the same U two codes differed by a quarter in one of our tests. Real carriers in such a crystal may hop as small polarons, which are left out.", "Coordinates of k are in the reciprocal axes of the conventional cell.", "The remaining notes are on the crystal's structure and ground state.", "In our tests on five chlorides and bromides, the gap in r²SCAN with a U was up to 1.5 eV too narrow. We have tested no fluoride, whose gap may be several eV too narrow.", "r²SCAN+U can choose the wrong magnetic order, or give one to a crystal that really has none."], "caution": "Some of these results are doubtful; see the notes after them.", "values": {"electron_mass_mₑ": 18, "electron_masses_by_direction_mₑ": {"along b": 13, "along c": 13, "normal to the bc plane": "over 50"}, "electron_density_of_states_mass_mₑ": 13, "effective_density_of_conduction_states_at_300_K_per_cm3": 1.2e+21, "conduction_bottom_at": "near k = (0, 0.46, 0.5)", "distance_to_the_next_conduction_band_of_its_spin_eV": 0.0, "distance_to_the_conduction_bottom_of_the_other_spin_eV": 0.31, "hole_mass_mₑ": 14, "hole_masses_by_direction_mₑ": {"at 4° from c": 8.6, "along b": 12, "at 4° from the normal to the bc plane": "over 50"}, "hole_density_of_states_mass_mₑ": 8.2, "effective_density_of_valence_states_at_300_K_per_cm3": 5.9e+20, "valence_top_at": "zone-boundary point k = (0, 0, 0.5)", "distance_to_the_next_valence_band_of_its_spin_eV": 0.0, "distance_to_the_valence_top_of_the_other_spin_eV": 0.05}, "structure": {"cell": {"a": 11.016, "b": 6.092, "c": 5.171, "beta": 109.7}, "sites": [["Na", "4i", 0.2768, 0, 0.8438], ["Ni", "2a", 0, 0, 0], ["Ni", "4h", 0, 0.2583, 0.5], ["F", "4i", 0.1015, 0, 0.4116], ["F", "4i", 0.394, 0, 0.5647], ["F", "8j", 0.1077, 0.224, 0.8957]], "relaxed_in": "r²SCAN+U (U = 2.4 eV on Ni)", "starting_structure": "a calculated one from the Alexandria database"}, "ground_state": {"method": "r²SCAN+U", "program": "dft", "energy_above_hull_meV_per_atom": 26, "magnetic_order": "ferromagnetic", "kind_of_order_is_decided_in_this_method": false}, "notes_on_the_results": {"notes": ["Electrons, whose edge lies at a point near k = (0, 0.46, 0.5): 13.1 mₑ along b, 13.4 along c and 56 normal to the bc plane, with a harmonic mean of 17.8. Their density-of-states mass, that of one band with both spins which would hold as many carriers as all their valleys do, is 12.8 mₑ. At the edge's own wavevector, the next band of its spin lies 0.18 eV higher. Among the states within 0.1 eV of the edge, that vertical distance falls to zero. The other spin's edge lies about 0.31 eV higher.", "Holes, whose edge lies at the zone-boundary point k = (0, 0, 0.5): 8.61 mₑ at 4° from c, 11.6 along b and 62 at 4° from the normal to the bc plane, with a harmonic mean of 13.7. Their density-of-states mass, that of one band with both spins which would hold as many carriers as all their valleys do, is 8.24 mₑ. At the edge's own wavevector, the next band of its spin lies 0.23 eV lower. Among the states within 0.1 eV of the edge, that vertical distance falls to zero. The other spin's edge lies about 0.05 eV lower.", "HSE06 puts the valence top near k = (0.25, 0, 0.25), so the holes' masses may differ from these.", "The remaining notes are on the crystal's structure and ground state.", "The magnetic order is undecided, since the lowest states are too close to rank with confidence."], "on_the_method": {"known_error": "We have no test on magnets or on bands as narrow as its electrons' and holes', whose masses depend strongly on the functional and the U, and whose real carriers often hop as small polarons."}}, "run_times": {"this_property": ["r²SCAN+U single point with band energies, 5 runs (13 atoms, 216 k-points, spin-polarised): from 10 s (bands at 1 k-point) to 42 s (bands at 320 k-points) on 16 vCPUs (Intel Xeon), summing to 2.1 min.", "BoltzTraP2, band interpolation and Boltzmann transport (13 atoms, 19 bands, 368 irreducible k-points): 8 s on 4 vCPUs (AMD EPYC).", "Together these used 35 vCPU-minutes."]}}